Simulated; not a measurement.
{"material": "amorphous SiO₂/largely crystalline HfO₂ with an oxide layer of 75% Ba and 25% Rb", "family": "dipole layers between amorphous silica and largely crystalline hafnia", "design": {"dopant": "Ba", "codopant": "Rb", "share": 25}, "added_cations_1e14_per_cm2": {"Ba": 5.44, "Rb": 1.81}, "method": "Learned potentials made this structure. NEP89 quenched the two films, and PET-MAD relaxed them, and then, with every mass set to 25 u, melted the middle of the stack at 5000 K, held it at 3200 K for 4.5 ps, cooled it to 1400 K in 9 ps and then to 100 K, and relaxed it. r²SCAN at 500 eV (PAW, Γ point, dipole correction) then relaxed it for up to 12 steps, towards 0.12 eV/Å. Atoms tagged 0 stayed where the potentials put them, and those tagged 2 moved as one body. The undoped stacks' and crystalline oxides' values were calculated beforehand in the DFT code, with the same PAW files. A threshold shift is the vacuum step of a blank, which is the same stack with a layer of HfO₂, less this stack's.", "check_against_measurements": "This method missed its check: for six elements, differences between mean shifts were 0.32 V off, where 0.25 was allowed and predicting no change gives 0.44. That supports a large change's direction, and not its size. The other quantities are unchecked. No measured shift was compared for Ba. No measured shift was compared for Rb.", "limits": "There is no silicon channel, gate metal or fixed charge, and the layer was put at the interface by hand. The potentials have no explicit long-range electrostatics. PET-MAD's energies favour large dipoles more than r²SCAN's do, so it probably exaggerates differences between layers. The slab's free faces can set its gap. The melt's height is fixed by an assumed volume for each oxide, which the added thickness mostly repeats.", "note": "This is one small glass. Its step scatters from glass to glass by 0.6 to 1.2 V, depending on the layer, so only the mean of many is a prediction. A state's shares are as the DFT code divides it among the atoms, and another division would give other shares.", "zero_of_the_shifts": "The blank only adds HfO₂ to HfO₂, which should shift nothing, yet its vacuum step lies 0.26 ± 0.05 V from that of the stack with no layer, for an unknown cause. So the zero of these shifts is unsure by about that much, and those from the blank were mostly more negative than the measured ones.", "threshold_shift_of_all_cells_V": {"mean": -1.419, "standard_error": 0.091, "cells": 123, "mean_from_the_stack_with_no_layer": -1.155}, "r2SCAN": {"vacuum_step_hafnia_less_silica_eV": -0.819, "slab_gap_eV": 4.175, "highest_filled_state_shares": {"O": 0.91, "Si": 0.0, "Hf": 0.03, "Ba": 0.06, "Rb": 0.01}, "lowest_empty_state_shares": {"O": 0.39, "Si": 0.0, "Hf": 0.61, "Ba": 0.0, "Rb": 0.0}, "threshold_shift_V": -0.208, "largest_force_left_eV_per_angstrom": 0.088, "dopants": {"Ba": {"effective_coordination_number": 5.25, "oxygen_bond_angstrom": 2.674, "share_of_its_oxygens_on_Si": 0.65, "share_of_its_oxygens_on_Hf": 0.39}, "Rb": {"effective_coordination_number": 5.88, "oxygen_bond_angstrom": 3.008, "share_of_its_oxygens_on_Si": 0.36, "share_of_its_oxygens_on_Hf": 0.71}}, "Si_O_Si_bridges": 43, "oxygens_on_one_Si": 10, "O_O_bonds": 0}, "structure_from_the_learned_potentials": {"cell_angstrom": [10.5, 10.5, 30.0], "elements": "O Si O Si O O O O O O Si O Si O O O O Si O Si O O O Si O O Si O O O O Si Si Si O O Si O Si O O O O O O O Si Si Si O Si O Si Si O Si O O O O Si O Si Si O O O O O O Si O O Hf O O O O O O O Hf O O Hf O O Hf Hf Hf Hf O O O O O Hf O O O O O Hf O Hf Hf Hf O Hf O Hf Hf O O O Hf O Hf Hf O O O O Hf O O O O O O Hf O O Hf O O Hf O O Hf Hf O O O O Ba Rb O Ba O Ba O O O Rb Ba O Ba Ba", "tags": "100011000101101101011011100110011111000111001110001001111000010000000100112112122211122211122211212112212121122112112112212212222112221121122211111111111111111", "positions_angstrom": [[1.068, 3.158, 10.617], [8.499, 0.38, 6.701], [6.005, 5.307, 8.293], [9.253, 5.872, 7.236], [6.498, 1.364, 12.867], [7.122, 3.702, 9.994], [2.183, 1.842, 8.482], [8.112, 10.235, 8.144], [0.698, 2.908, 6.562], [6.385, 8.878, 9.463], [9.8, 2.844, 7.409], [8.87, 5.605, 10.734], [0.963, 1.864, 9.625], [5.594, 0.103, 7.675], [4.765, 5.543, 12.722], [8.779, 0.592, 11.614], [1.512, 9.627, 8.15], [7.018, 8.342, 10.836], [10.091, 1.973, 8.745], [9.458, 6.932, 10.065], [4.607, 4.101, 10.305], [7.318, 10.379, 5.689], [6.627, 0.883, 10.128], [3.816, 4.623, 11.665], [6.76, 9.496, 11.956], [7.854, 5.862, 6.404], [1.434, 7.113, 6.387], [0.151, 9.882, 13.11], [2.738, 8.225, 10.139], [1.994, 0.681, 6.121], [9.397, 4.352, 7.775], [2.015, 7.106, 11.164], [10.314, 0.54, 12.08], [0.202, 3.362, 12.012], [4.302, 4.186, 16.484], [6.321, 6.973, 11.273], [5.011, 2.874, 6.486], [5.503, 6.865, 6.186], [4.252, 7.87, 6.194], [8.64, 8.156, 10.754], [1.981, 7.645, 12.654], [0.788, 0.599, 10.687], [9.069, 6.907, 8.5], [4.816, 9.271, 5.478], [0.476, 7.024, 10.558], [7.183, 4.78, 12.487], [8.027, 4.309, 11.166], [2.5, 8.381, 8.542], [2.096, 2.129, 6.877], [8.59, 2.023, 6.679], [6.272, 6.165, 12.697], [5.71, 4.23, 5.905], [5.738, 3.947, 9.17], [9.707, 4.283, 17.133], [9.123, 3.245, 11.601], [7.162, 0.6, 11.663], [0.524, 4.617, 12.915], [1.685, 7.072, 8.007], [0.053, 6.23, 6.268], [9.991, 10.393, 6.395], [1.025, 9.971, 6.62], [3.393, 3.439, 12.642], [6.66, 10.376, 8.857], [6.28, 5.552, 6.692], [3.852, 8.416, 7.661], [5.303, 1.534, 5.604], [3.381, 3.003, 6.452], [5.571, 2.79, 8.031], [1.128, 8.597, 5.792], [0.331, 1.935, 12.861], [5.718, 0.02, 6.052], [2.946, 6.941, 5.701], [8.228, 0.092, 20.967], [7.22, 1.569, 17.455], [6.462, 9.22, 22.702], [4.108, 9.638, 14.761], [1.26, 5.47, 20.763], [6.459, 3.973, 22.703], [3.144, 3.046, 19.317], [8.212, 3.647, 24.514], [8.212, 8.898, 24.515], [4.71, 5.088, 22.997], [9.893, 5.017, 18.687], [8.32, 2.041, 19.387], [9.863, 1.097, 20.243], [9.96, 9.221, 22.699], [1.218, 1.205, 24.462], [8.21, 10.336, 22.989], [1.378, 4.107, 19.141], [2.777, 1.373, 20.366], [6.643, 1.344, 20.376], [9.964, 1.247, 22.508], [4.712, 1.205, 24.461], [2.958, 3.974, 22.704], [2.569, 1.43, 15.356], [6.456, 0.074, 18.873], [4.712, 10.335, 22.99], [5.859, 2.674, 19.014], [1.209, 3.645, 24.522], [0.887, 2.534, 20.303], [4.827, 9.054, 17.326], [6.461, 6.497, 22.512], [2.96, 7.751, 24.094], [6.072, 5.631, 18.511], [2.96, 2.498, 24.089], [3.674, 0.144, 16.375], [9.961, 2.501, 24.09], [4.667, 0.392, 20.827], [1.316, 9.347, 18.719], [1.206, 8.898, 24.516], [1.211, 5.086, 22.996], [9.729, 6.429, 20.255], [4.691, 5.213, 20.856], [2.963, 1.251, 22.502], [8.191, 5.144, 20.936], [3.222, 6.578, 20.392], [4.706, 3.645, 24.518], [6.56, 6.269, 20.322], [4.684, 4.204, 18.367], [9.964, 3.97, 22.703], [8.204, 1.208, 24.459], [2.924, 5.503, 18.701], [1.217, 6.458, 24.466], [1.209, 10.337, 22.989], [8.089, 7.466, 19.863], [2.965, 6.501, 22.509], [2.959, 9.226, 22.707], [9.96, 6.497, 22.512], [8.212, 6.457, 24.467], [10.375, 0.247, 18.542], [4.743, 9.4, 19.214], [6.459, 1.248, 22.503], [4.712, 8.895, 24.515], [6.462, 7.749, 24.094], [5.515, 1.3, 16.361], [1.268, 10.483, 20.774], [9.961, 7.753, 24.091], [0.652, 3.42, 17.316], [8.138, 0.246, 16.398], [6.459, 2.5, 24.087], [8.213, 5.087, 22.994], [4.711, 6.454, 24.471], [1.831, 9.465, 16.803], [5.119, 7.742, 20.311], [2.734, 5.666, 11.031], [10.083, 6.841, 13.607], [8.02, 7.476, 17.209], [3.137, 0.294, 18.693], [5.544, 3.169, 14.357], [2.883, 8.37, 19.602], [2.791, 10.184, 12.797], [8.469, 3.223, 16.899], [0.235, 7.759, 19.158], [6.794, 6.986, 13.946], [3.57, 7.08, 16.067], [2.042, 3.828, 14.984], [9.889, 5.378, 15.969], [6.569, 9.636, 14.689], [0.07, 0.773, 15.905]]}, "structure_after_r2SCAN": {"cell_angstrom": [10.5, 10.5, 30.0], "elements": "O Si O Si O O O O O O Si O Si O O O O Si O Si O O O Si O O Si O O O O Si Si Si O O Si O Si O O O O O O O Si Si Si O Si O Si Si O Si O O O O Si O Si Si O O O O O O Si O O Hf O O O O O O O Hf O O Hf O O Hf Hf Hf Hf O O O O O Hf O O O O O Hf O Hf Hf Hf O Hf O Hf Hf O O O Hf O Hf Hf O O O O Hf O O O O O O Hf O O Hf O O Hf O O Hf Hf O O O O Ba Rb O Ba O Ba O O O Rb Ba O Ba Ba", "tags": "100011000101101101011011100110011111000111001110001001111000010000000100112112122211122211122211212112212121122112112112212212222112221121122211111111111111111", "positions_angstrom": [[1.07, 3.147, 10.578], [8.499, 0.38, 6.701], [6.005, 5.307, 8.293], [9.253, 5.872, 7.236], [6.611, 1.329, 12.83], [7.135, 3.677, 9.95], [2.183, 1.842, 8.482], [8.112, 10.235, 8.144], [0.698, 2.908, 6.562], [6.392, 8.86, 9.411], [9.8, 2.844, 7.409], [8.906, 5.569, 10.703], [0.967, 1.854, 9.602], [5.594, 0.103, 7.675], [4.748, 5.554, 12.669], [8.808, 0.55, 11.445], [1.512, 9.627, 8.15], [7.018, 8.308, 10.779], [10.091, 1.973, 8.745], [9.475, 6.915, 10.059], [4.602, 4.106, 10.272], [7.318, 10.379, 5.689], [6.573, 0.883, 10.111], [3.803, 4.628, 11.613], [6.774, 9.472, 11.882], [7.854, 5.862, 6.404], [1.434, 7.113, 6.387], [0.132, 9.829, 13.001], [2.739, 8.237, 10.137], [1.994, 0.681, 6.121], [9.397, 4.352, 7.775], [2.021, 7.103, 11.158], [10.319, 0.494, 11.982], [0.197, 3.33, 11.964], [4.365, 4.103, 16.215], [6.305, 6.935, 11.179], [5.011, 2.874, 6.486], [5.503, 6.865, 6.186], [4.252, 7.87, 6.194], [8.636, 8.119, 10.742], [2.012, 7.613, 12.651], [0.816, 0.565, 10.617], [9.069, 6.907, 8.5], [4.816, 9.271, 5.478], [0.487, 7.029, 10.548], [7.16, 4.752, 12.402], [8.041, 4.284, 11.115], [2.5, 8.381, 8.542], [2.096, 2.129, 6.877], [8.59, 2.023, 6.679], [6.268, 6.14, 12.607], [5.71, 4.23, 5.905], [5.738, 3.947, 9.17], [9.695, 4.213, 16.819], [9.117, 3.213, 11.566], [7.202, 0.565, 11.602], [0.542, 4.589, 12.838], [1.685, 7.072, 8.007], [0.053, 6.23, 6.268], [9.991, 10.393, 6.395], [1.025, 9.971, 6.62], [3.412, 3.408, 12.544], [6.66, 10.376, 8.857], [6.28, 5.552, 6.692], [3.852, 8.416, 7.661], [5.303, 1.534, 5.604], [3.381, 3.003, 6.452], [5.571, 2.79, 8.031], [1.128, 8.597, 5.792], [0.316, 1.885, 12.78], [5.718, 0.02, 6.052], [2.946, 6.941, 5.701], [8.284, -0.024, 20.575], [7.271, 1.496, 17.134], [6.512, 9.098, 22.308], [4.145, 9.574, 14.442], [1.306, 5.349, 20.386], [6.51, 3.852, 22.309], [3.176, 2.931, 18.95], [8.263, 3.525, 24.12], [8.262, 8.777, 24.121], [4.76, 4.966, 22.603], [9.911, 4.899, 18.362], [8.374, 1.925, 19.003], [9.918, 0.982, 19.858], [10.011, 9.1, 22.305], [1.269, 1.083, 24.068], [8.261, 10.214, 22.595], [1.419, 3.996, 18.78], [2.823, 1.249, 19.978], [6.691, 1.209, 20.008], [10.014, 1.125, 22.114], [4.763, 1.083, 24.067], [3.008, 3.853, 22.31], [2.631, 1.351, 15.035], [6.502, -0.048, 18.504], [4.762, 10.213, 22.596], [5.907, 2.57, 18.687], [1.259, 3.523, 24.128], [0.935, 2.412, 19.915], [4.889, 8.922, 16.954], [6.511, 6.376, 22.118], [3.011, 7.629, 23.7], [6.184, 5.523, 18.135], [3.01, 2.376, 23.695], [3.694, 0.058, 16.062], [10.012, 2.379, 23.696], [4.715, 0.26, 20.446], [1.354, 9.212, 18.339], [1.257, 8.776, 24.122], [1.261, 4.964, 22.602], [9.78, 6.316, 19.898], [4.739, 5.086, 20.437], [3.014, 1.13, 22.108], [8.24, 5.025, 20.547], [3.263, 6.479, 20.005], [4.757, 3.523, 24.124], [6.629, 6.169, 19.943], [4.749, 4.128, 18.094], [10.014, 3.848, 22.309], [8.254, 1.086, 24.065], [2.955, 5.399, 18.331], [1.267, 6.336, 24.072], [1.26, 10.216, 22.594], [8.152, 7.38, 19.547], [3.016, 6.379, 22.115], [3.01, 9.104, 22.313], [10.011, 6.375, 22.118], [8.263, 6.335, 24.073], [10.43, 0.119, 18.169], [4.79, 9.277, 18.835], [6.509, 1.126, 22.109], [4.762, 8.773, 24.121], [6.512, 7.627, 23.7], [5.556, 1.197, 16.066], [1.32, 10.36, 20.381], [10.012, 7.632, 23.697], [0.629, 3.325, 16.962], [8.22, 0.174, 16.121], [6.509, 2.378, 23.693], [8.263, 4.965, 22.6], [4.761, 6.333, 24.077], [1.883, 9.36, 16.436], [5.158, 7.612, 19.912], [2.734, 5.667, 10.964], [10.041, 6.799, 13.549], [8.126, 7.568, 16.935], [3.197, 0.187, 18.301], [5.657, 3.152, 14.226], [2.926, 8.272, 19.244], [2.826, 10.223, 12.582], [8.46, 3.164, 16.537], [0.269, 7.629, 18.757], [6.837, 6.956, 13.831], [3.638, 7.018, 15.501], [2.128, 3.792, 14.812], [9.859, 5.364, 15.711], [6.593, 9.548, 14.559], [0.111, 0.749, 15.584]]}, "run_times": ["melt and quench of 2 cells with the learned potential PET-MAD, 64 runs (159 atoms): 1,761 to 6,635 s each on 4 vCPUs (AMD EPYC, Intel Xeon).", "r²SCAN relaxation, 123 runs (159 atoms): 126 to 4,817 s each on 16 vCPUs (AMD EPYC, Intel Xeon).", "HSE06 single point, 4 runs (159 atoms): 655 to 1,001 s each on 16 vCPUs (Intel Xeon)."]}